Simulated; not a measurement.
{"formula": "Zn2AlO2N", "space_group": "Cmc2_1", "property": "phonon spectrum", "method": {"name": "harmonic phonons by finite displacements in r²SCAN", "program": "The DFT code for the forces and phonopy 4.13 for the interpolation, with our own scripts for the force constants and sums", "known_error": "In our tests of r²SCAN on insulators without moments, the highest optical frequency at Γ, without any longitudinal shift, was typically 1.3% from the measured one (91 crystals) and the entropy at 298 K 1.2% (62), with nine in ten within about 6 and 4%, but one soft polar mode was 30% too low."}, "notes": ["The force constants are from frozen waves at 6 distinct wavevectors, on a superlattice that is at least 10 Å across.", "The LO–TO splitting is from Born charges and ε∞ found by perturbation theory with r²SCAN.", "The optical frequencies at Γ are without the shift of the longitudinal modes.", "The sums over the modes are given whether or not the crystal survives to each temperature, and leave out anharmonicity and thermal expansion.", "An instability between the calculated wavevectors could be missed, as could a weak one to a uniform strain.", "The Debye temperature is that of a Debye spectrum with the same mean frequency, and can lie far from the usual one, which rests on the sound waves.", "The dispersion's lines are in the reciprocal axes of the conventional cell, and run from Γ up to the wave that doubles the primitive cell. A point with * is interpolated, which is least sure for the lowest branches, and can make a real mode imaginary. At ζ = 0 the longitudinal modes have their shift for that direction.", "Wavevectors q are in the reciprocal axes of the conventional cell.", "The remaining notes are on the crystal's structure and ground state.", "The gap of an oxide of Zn, Cd, In or tetravalent Sn in r²SCAN is often half the real one."], "values": {"has_imaginary_modes": false, "highest_frequency_cm-1": 852, "optical_frequencies_at_gamma_cm-1": [116, 118, 147, 153, 174, 179, 193, 198, 204, 248, 304, 315, 329, 359, 398, 403, 405, 414, 453, 455, 464, 476, 493, 564, 598, 619, 632, 641, 645, 659, 717, 778, 782], "highest_longitudinal_frequency_at_gamma_cm-1": 852, "frequencies_at_zone_boundary_cm-1": {"q = (0, 0, 1/2)": [90, 90, 91, 91, 114, 114, 146, 146, 201, 201, 201, 201, 272, 272, 334, 334, 374, 374, 382, 382, 462, 462, 470, 470, 491, 491, 582, 582, 635, 635, 635, 635, 703, 703, 820, 820], "q = (1, 0, 0)": [97, 103, 105, 111, 137, 139, 140, 165, 170, 192, 198, 200, 257, 303, 316, 329, 359, 384, 385, 402, 419, 435, 459, 477, 487, 518, 560, 600, 617, 637, 657, 682, 720, 723, 779, 783], "q = (1/2, 1/2, 0)": [106, 106, 108, 116, 128, 145, 151, 157, 176, 183, 197, 198, 271, 286, 332, 340, 357, 364, 377, 417, 432, 437, 460, 474, 485, 486, 574, 593, 631, 650, 650, 664, 688, 744, 783, 804], "q = (1/2, 1/2, 1/2)": [120, 120, 124, 124, 133, 133, 153, 153, 167, 167, 198, 198, 281, 281, 342, 342, 378, 378, 408, 408, 418, 418, 442, 442, 497, 497, 586, 586, 640, 640, 650, 650, 728, 728, 801, 801], "q = (1, 0, 1/2)": [120, 120, 123, 123, 128, 128, 157, 157, 167, 167, 192, 192, 293, 293, 331, 331, 371, 371, 404, 404, 418, 418, 455, 455, 497, 497, 582, 582, 639, 639, 674, 674, 704, 704, 803, 803]}, "dispersion_cm-1": {"(ζ, 0, 0)": {"ζ = 0": [0, 0, 0, 116, 118, 147, 153, 174, 179, 193, 198, 204, 248, 304, 329, 336, 359, 398, 403, 410, 414, 453, 464, 476, 482, 493, 564, 619, 628, 632, 645, 659, 717, 742, 778, 782], "ζ = 1/2*": [56, 63, 118, 130, 136, 139, 143, 153, 177, 178, 195, 195, 250, 308, 325, 332, 369, 377, 386, 423, 428, 441, 443, 475, 491, 508, 564, 611, 624, 626, 655, 667, 719, 733, 779, 782], "ζ = 1": [97, 103, 105, 111, 137, 139, 140, 165, 170, 192, 198, 200, 257, 303, 316, 329, 359, 384, 385, 402, 419, 435, 459, 477, 487, 518, 560, 600, 617, 637, 657, 682, 720, 723, 779, 783]}, "(0, ζ, 0)": {"ζ = 0": [0, 0, 0, 116, 118, 147, 153, 177, 179, 193, 198, 204, 248, 315, 322, 329, 359, 398, 403, 405, 426, 455, 464, 476, 489, 505, 564, 598, 632, 641, 645, 653, 659, 751, 782, 824], "ζ = 1/2*": [90, 96, 109, 121, 135, 142, 147, 161, 164, 188, 196, 210, 269, 298, 327, 336, 359, 365, 370, 414, 427, 454, 454, 473, 483, 496, 565, 593, 628, 640, 662, 677, 680, 744, 783, 805], "ζ = 1": [97, 103, 105, 111, 137, 139, 140, 165, 170, 192, 198, 200, 257, 303, 316, 329, 359, 384, 385, 402, 419, 435, 459, 477, 487, 518, 560, 600, 617, 637, 657, 682, 720, 723, 779, 783]}, "(0, 0, ζ)": {"ζ = 0": [0, 0, 0, 116, 118, 147, 153, 174, 179, 193, 202, 204, 271, 304, 315, 329, 359, 398, 405, 414, 453, 455, 464, 471, 493, 497, 564, 598, 619, 632, 641, 645, 691, 717, 778, 852], "ζ = 1/4*": [51, 53, 109, 109, 118, 129, 136, 165, 188, 189, 190, 206, 260, 304, 323, 333, 365, 389, 393, 397, 455, 463, 468, 469, 490, 495, 570, 593, 624, 633, 639, 643, 694, 714, 792, 844], "ζ = 1/2": [90, 90, 91, 91, 114, 114, 146, 146, 201, 201, 201, 201, 272, 272, 334, 334, 374, 374, 382, 382, 462, 462, 470, 470, 491, 491, 582, 582, 635, 635, 635, 635, 703, 703, 820, 820]}}, "density_of_states": {"bin_width_cm-1": 50, "percent_of_modes": [0, 3, 16, 12, 2, 4, 7, 8, 9, 9, 1, 5, 8, 6, 4, 3, 3]}, "mean_frequency_cm-1": 391, "mean_frequency_by_element_cm-1": {"Zn": 183, "Al": 449, "O": 459, "N": 613}, "debye_temperature_of_the_mean_frequency_K": 750, "widest_gap_cm-1": 41, "branch_groups": [{"branches": 12, "range_cm-1": [0, 221], "kinetic_energy_percent": {"Zn": 84}}, {"branches": 4, "range_cm-1": [248, 344], "kinetic_energy_percent": {"Al": 45, "O": 23, "Zn": 23}}, {"branches": 10, "range_cm-1": [357, 519], "kinetic_energy_percent": {"O": 73, "Al": 15}}, {"branches": 8, "range_cm-1": [560, 751], "kinetic_energy_percent": {"N": 41, "O": 37, "Al": 20}}, {"branches": 2, "range_cm-1": [778, 852], "kinetic_energy_percent": {"N": 76, "Al": 22}}], "zero_point_energy_meV_per_atom": 72.7, "vibrational_free_energy_meV_per_atom": {"50 K": 73, "100 K": 71, "200 K": 63, "298 K": 48, "600 K": -33, "1000 K": -194}, "vibrational_entropy_J_per_K_mol_atoms": {"50 K": 1.0, "100 K": 4.2, "200 K": 11.5, "298 K": 17.9, "600 K": 32.5, "1000 K": 44.5}, "isochoric_heat_capacity_J_per_K_mol_atoms": {"50 K": 2.6, "100 K": 7.1, "200 K": 14.1, "298 K": 18.2, "600 K": 22.8, "1000 K": 24.1}, "isochoric_specific_heat_at_298_K_J_per_g_K": 0.537, "mean_on_site_force_constant_N_per_m": {"Zn": 167, "Al": 384, "O": 216, "N": 339}, "rms_displacement_along_one_axis_at_298_K_Å": {"Zn": 0.078, "Al": 0.065, "O": 0.074, "N": 0.071}, "rms_displacement_along_one_axis_at_0_K_Å": {"Zn": 0.042, "Al": 0.043, "O": 0.052, "N": 0.05}, "rms_displacement_by_axis_at_298_K_Å": {"Zn": {"a": 0.075, "b": 0.077, "c": 0.082}, "Al": {"a": 0.065, "b": 0.063, "c": 0.066}, "O": {"a": 0.07, "b": 0.073, "c": 0.078}, "N": {"a": 0.076, "b": 0.068, "c": 0.068}}}, "structure": {"cell": {"a": 9.463, "b": 5.531, "c": 5.169}, "sites": [["Zn", "8b", 0.1594, 0.1751, 0], ["Al", "4a", 0, 0.3406, 0.4963], ["O", "8b", 0.1551, 0.1761, 0.6045], ["N", "4a", 0, 0.3548, 0.1405]], "relaxed_in": "r²SCAN", "starting_structure": "a calculated one from the Alexandria database"}, "ground_state": {"method": "r²SCAN", "program": "dft", "energy_above_hull_meV_per_atom": 10, "magnetic_order": "none"}, "notes_on_the_results": {"notes": ["The zone's boundary is listed only where a wave doubles the cell. The softest mode there has 75% of its kinetic energy on Zn and 11% on O, and moves the atoms mostly along a. Zn moves furthest."]}, "run_times": {"this_property": ["r²SCAN single point (12 atoms, 6×6×6 k-mesh): 22 s on 4 vCPUs (AMD EPYC).", "r²SCAN single point, 86 runs: from 9 s (12 atoms, 6×6×6 k-mesh) to 26 s (24 atoms, 108 k-points) on 16 vCPUs (AMD EPYC), summing to 22 min.", "r²SCAN DFPT permittivity and Born charges with their ground state (12 atoms, 120 k-points, further k-points of its own for the field's response): 18 s on 16 vCPUs (AMD EPYC).", "phonopy, phonon spectrum and thermal properties from given force constants (12 atoms): 3 s on 4 vCPUs (AMD EPYC).", "phonopy, phonon density of states from given force constants (12 atoms): 3 s on 4 vCPUs (AMD EPYC).", "phonopy, phonon dispersion from given force constants (12 atoms): 1 s on 4 vCPUs (AMD EPYC).", "Together these used 6.1 vCPU-hours."]}}